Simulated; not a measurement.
{"formula": "AgAuF4", "space_group": "C2/c", "property": "relaxed structure and formation energy", "method": {"name": "r²SCAN+rVV10", "program": "our DFT code", "known_error": "On layered crystals in our tests, it missed measured formation enthalpies by 0.08 eV per atom and volumes by 1.9% on average; but in 131 F-rich crystals, r²SCAN+rVV10, mostly without a U, made every volume smaller than the measured one, by 6% on average. Its competing phases and elements may have used any of our builds. Put on one zero, their energies agreed within 0.13 meV per atom in nine of ten, but about one magnetic run in fifty ended in another state."}, "notes": ["The values with spin–orbit coupling rest on a further run, with no atom moved. All the others leave it out. In our tests on six compounds, our DFT code and VASP differed by 0.01 eV per atom on average in the coupling's effect on the formation energy.", "The hull is built from a list of measured and predicted phases of these elements, in the same method. Most of those were relaxed by a learned potential and then loosely by DFT, which in a few left the potential's cell as it was.", "In our tests the cohesive energies of 22 transition metals missed by 0.4 eV per atom on average, and a compound carries its elements' errors in proportion.", "A label such as F1 counts that element's sites, in the structure's order.", "The formation energy is relative to fcc Ag, fcc Au and F₂ molecules.", "r²SCAN+rVV10 puts Cu's and Ag's filled d levels too high, so such a compound's gap is typically 1 to 2 eV too narrow, and can close."], "values": {"formation_energy_eV_per_atom": -1.252, "energy_above_hull_meV_per_atom": 42, "cohesive_energy_eV_per_atom": 3.01, "band_gap_eV": 1.61, "gap_is_direct": false, "least_direct_gap_eV": 1.62, "density_g_per_cm3": 7.79, "volume_Å3_per_atom": 13.54, "magnetic_order": "none", "formation_energy_with_spin_orbit_eV_per_atom": -1.267, "band_gap_with_spin_orbit_eV": 1.64, "least_direct_gap_with_spin_orbit_eV": 1.65, "dimensions_of_bonding": 2, "is_polar": false, "nearest_neighbours_Å": {"Au–F": 1.94, "Ag–F": 2.47}, "neighbours": {"Ag": "10 F (6 at 2.47 to 2.59 and 4 at 2.92 to 2.97 Å)", "Au": "4 F at 1.94 Å [AuF₄ square, angles 85 to 95°]", "F1": "1 Au at 1.94 Å and 2 Ag at 2.47 and 2.49 Å", "F2": "1 Au at 1.94 Å and 2 Ag at 2.59 and 2.92 Å"}, "shortest_distances_of_other_pairs_Å": {"Ag–Au": 3.35}, "lowest_mixture_of_other_formulas": [{"formula": "AgAu2F8", "space_group": "P2_1/c", "share_of_atoms": 0.611, "formation_energy_eV_per_atom": -1.253, "structure_is_from": "the Materials Project"}, {"formula": "AgF2", "space_group": "Pbca", "share_of_atoms": 0.333, "formation_energy_eV_per_atom": -1.343, "structure_is_from": "the Materials Project"}, {"formula": "Au", "share_of_atoms": 0.056}], "energy_above_that_mixture_meV_per_atom": -38}, "measured": ["Measured on AgAuF4 (I4/mcm): volume 15.12 Å³/atom (diffraction)."], "structure": {"cell": {"a": 9.419, "b": 4.086, "c": 8.497, "beta": 96.52}, "sites": [["Ag", "4e", 0, 0.2358, 0.25], ["Au", "4c", 0.25, 0.25, 0], ["F", "8f", 0.0511, 0.2679, 0.9119], ["F", "8f", 0.2369, 0.3905, 0.6462]], "relaxed_in": "r²SCAN+rVV10", "before_relaxation": {"source": "a calculated one from the Open Quantum Materials Database", "space_group": "C2/c", "cell": {"a": 9.285, "b": 3.834, "c": 9.207, "beta": 98.29}, "sites": [["Ag", "4e", 0, 0.2305, 0.25], ["Au", "4c", 0.25, 0.25, 0], ["F", "8f", 0.0445, 0.272, 0.91], ["F", "8f", 0.2394, 0.3807, 0.6472]]}}, "notes_on_the_results": {"notes": ["DFT reaches this structure both by itself and after a learned potential has taken the relaxation's first steps. No distortion of lower symmetry was looked for, except any that an order of spins or orbitals brings, so the crystal may be unstable against one.", "Through its 10 F, Ag shares edges with 6 Ag and 4 Au, and corners with 4 Ag and 2 Au. Through its 4 F, Au shares edges with 4 Ag, and corners with 2 Ag.", "The strongest bonds, judged by their lengths, form layers, and the shortest contact between those is F–F at 2.66 Å.", "The crystal lies 42 meV per atom above another structure of this formula, a measured one (COD 4331391) in space group I4/mcm. That structure has a formation energy of −1.293 eV per atom and 14.3 Å³ per atom, and is listed with 12 atoms in its primitive cell. On its own mesh of k-points, that structure's gap is 1.2 eV in r²SCAN+rVV10.", "No moments survive from a start with parallel spins.", "The band gap is indirect, from the zone-boundary point k = (1, 0, 0) to a point near k = (1, 0.14, −0.06). At their nearest, the two edges' k-points lie 0.22 Å⁻¹ apart. The least direct gap lies at the zone-boundary point k = (1, 0, 0). Here k is in the reciprocal axes of the conventional cell."]}, "run_times": {"relaxation_and_ground_state": ["The learned potential PET-MAD, first guess at the structure, which DFT may not use (12 atoms): 15 s on 4 vCPUs (AMD EPYC).", "Our DFT code, r²SCAN+rVV10 single point, 3 runs (12 atoms): from 8 s (50 k-points) to 16 s (72 k-points, spin-polarised) on 4 vCPUs (AMD EPYC), summing to 40 s.", "Our DFT code, r²SCAN+rVV10 relaxation, 4 runs (12 atoms): from 7 s (60 k-points, 9 steps) to 12 s (72 k-points, 7 steps) on 16 vCPUs (AMD EPYC), summing to 36 s.", "Our DFT code, r²SCAN+rVV10 single point with band energies (12 atoms, 72 k-points, bands at 107 k-points): 9 s on 16 vCPUs (AMD EPYC).", "Our DFT code, r²SCAN+rVV10 single point with band energies, 2 runs (12 atoms, 72 k-points): 10 s (bands at 15 k-points) and 13 s (bands at 43 k-points) on 4 vCPUs (AMD EPYC).", "Our DFT code, r²SCAN+rVV10+SOC single point with band energies (12 atoms, 50 k-points, bands at 12 k-points): 9 s on 16 vCPUs (AMD EPYC).", "Together these used 20 vCPU-minutes."]}}